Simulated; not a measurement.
{"reaction": "TiCl3(acac) → TiCl3 + acac", "what": "Loss of acac from (acetylacetonato)trichlorotitanium as a radical, in the gas", "ligands": {"acac": "acetylacetonato"}, "about": "Each species is calculated as one uncharged molecule in vacuum, in its lowest form found, whatever its form in a real solid, liquid or vapour. Molecules are chosen to fill series, and some have never been made.", "series": ["Loss of acac from MCl3(acac) as a radical, in the gas", "Loss of X from TiCl3X as a radical, in the gas"], "method": {"program": "The DFT code, in Gaussian basis sets, with all electrons and scalar relativity (X2C).", "structures": "Shapes, conformers and spins were searched with the learned potential OrbMol-v2. The lowest few of each spin were then relaxed in PBE0-D3(BJ), which also gave the harmonic vibrations. That used x2c-TZVPPall on C and H, and the energies' basis on other atoms.", "energies": "Single points on those structures, each with a search for lower electronic states, in x2c-TZVPPall (quadruple zeta from K on) with added diffuse functions, and with no counterpoise correction. Open shells are unrestricted, and so is a singlet where that lowers it. Each species has the spin that is lowest in ωB97M-V, which is the main method. ωB97M(2) is a double hybrid. Its second-order term can fail badly for a partly filled d shell, above all in the first row.", "CCSD(T)": "On restricted Hartree–Fock orbitals, in x2c-TZVPPall, plus MP2's change on going to x2c-QZVPPall with added diffuse functions. Hf to Hg instead have cc-pwCVTZ-PP and cc-pwCVQZ-PP, with core potentials. The valence is correlated, with any shells just under it, and the rest is frozen. It isn't extrapolated to a complete basis.", "thermal_terms": "An ideal gas at 1 bar, of rigid rotors with PBE0-D3(BJ)'s unscaled harmonic vibrations. The entropy of modes under about 100 cm⁻¹ is damped by Grimme's formula. Only one conformer counts, so entropies and free energies of floppy molecules are rough. All the methods share these terms, and the spin–orbit shift.", "charges_and_bond_orders": "Intrinsic charges and spin populations come from the DFT code's own form of intrinsic atomic orbitals, and bond orders are Wiberg–Mayer indices in similar orbitals.", "spin_orbit_coupling": "Only degenerate radicals' first-order lowering is counted, from their PBE0 orbitals, or for a free atom from the DFT code's built-in PBE atom."}, "check_against_measurements": "This reaction counts as unchecked, as the check had too few cases like it. On 30 measured transition metals' bond enthalpies (nearly all to F, Cl or methyl, and none of them to Zr or Hf), ωB97M-V is off by a mean of 18 kJ/mol (4.8%), and passes the marks that were set beforehand.", "check_of_the_search": "Of 139 random reactions that were searched again, with 2.5 times the effort and other random starts, 0 of 263 species and 2 of 32 saddles came out over 4 kJ/mol lower. The largest fall in a barrier was 41 kJ/mol (13%). The reaction enthalpies moved by a mean of 0.1 kJ/mol (0.04%). That leaves out 1 whose repeat hadn't ended.", "doubts": ["Some of these results are doubtful; see the notes after them."], "products_less_reactants": {"enthalpy_at_298_K_kJ_per_mol": {"ωB97M-V": 345.4, "PBE0-D3(BJ)": 360.4, "r²SCAN-D4": 392.8, "ωB97M(2)": 376.0, "CCSD(T)": 379.2}, "agreement": "The 5 values agree on its sign. They span 47 kJ/mol, or 14% of ωB97M-V's.", "its_parts_kJ_per_mol": {"ωB97M-V electronic energy": 356.2, "spin–orbit shift": 0.0, "PBE0-D3(BJ) zero-point energy": -12.9, "heating to 298 K": 2.0}, "PBE0-D3(BJ)_entropy_at_298_K_J_per_mol_K": 209, "ωB97M-V_Gibbs_energy_at_1_bar_kJ_per_mol": {"298 K": 283, "500 K": 240, "700 K": 198}, "D3(BJ)_dispersion's_part_of_PBE0's_value_kJ_per_mol": 19.2}, "the_broken_bond_in_PBE0-D3(BJ)": {"ligand": "acac", "binds": "by 2 of its 2 possible donor atoms", "distances_Å": {"Ti–O": [1.911, 2.011]}, "sum_of_those_bonds'_orders": 1.12, "ligand's_intrinsic_charge_e": -0.27, "ligand's_Bader_charge_e": -0.54, "electronic_energy_to_part_the_unrelaxed_fragments_kJ_per_mol": 488, "their_relaxation_afterwards_kJ_per_mol": {"the rest": -63, "the ligand": -53}}, "ceilings_on_the_rate": {"method": "A rough ceiling, as no path was searched: the equilibrium constant, times the rate at which the two products would rejoin if every collision of hard spheres 5 Å across did so, and at most kT/h. A barrier to rejoining, a change of spin or the need to line up makes the real rate lower, perhaps by powers of ten. It's the forward rate alone, in the high-pressure limit, so a small molecule at a reactor's pressure can be far slower, and a surface far faster. The rates aren't checked against measurements, and an error of 10 kJ/mol changes one 8-fold at 300 °C. The methods share their entropies, whose error can be tenfold too, and isn't in the spread.", "200 °C": {"log10_of_the_rate_per_s": {"ωB97M-V": -17.5, "PBE0-D3(BJ)": -19.1, "r²SCAN-D4": -22.7, "ωB97M(2)": -20.9, "CCSD(T)": -21.2}, "spread_across_methods_in_powers_of_ten": 5.2, "in_ωB97M-V": {"set_by": "the products' parting", "ΔH_kJ_per_mol": 344, "log10_of_the_prefactor_of_exp(−ΔH/RT)_per_s": 20.5}}, "300 °C": {"log10_of_the_rate_per_s": {"ωB97M-V": -10.9, "PBE0-D3(BJ)": -12.2, "r²SCAN-D4": -15.2, "ωB97M(2)": -13.6, "CCSD(T)": -13.9}, "spread_across_methods_in_powers_of_ten": 4.3, "in_ωB97M-V": {"set_by": "the products' parting", "ΔH_kJ_per_mol": 343, "log10_of_the_prefactor_of_exp(−ΔH/RT)_per_s": 20.4}}, "400 °C": {"log10_of_the_rate_per_s": {"ωB97M-V": -6.2, "PBE0-D3(BJ)": -7.4, "r²SCAN-D4": -9.9, "ωB97M(2)": -8.6, "CCSD(T)": -8.8}, "spread_across_methods_in_powers_of_ten": 3.7, "in_ωB97M-V": {"set_by": "the products' parting", "ΔH_kJ_per_mol": 342, "log10_of_the_prefactor_of_exp(−ΔH/RT)_per_s": 20.3}}}, "species": [{"species": "TiCl3(acac)", "name": "(acetylacetonato)trichlorotitanium", "formula": "C5H7Cl3O2Ti", "spin": "singlet", "starts_relaxed": {"by the learned potential": 24, "by DFT, until clearly higher": 2}, "in_PBE0-D3(BJ)": {"bonds_to_the_centre": [{"ligand": "Cl", "count": 2, "distances_Å": {"Ti–Cl": 2.201}, "bond_order": 1.0, "relaxed_force_constant_N_per_m": 210, "ligand's_intrinsic_charge_e": -0.34}, {"ligand": "Cl", "count": 1, "distances_Å": {"Ti–Cl": 2.225}, "bond_order": 0.96, "relaxed_force_constant_N_per_m": 205, "ligand's_intrinsic_charge_e": -0.37}, {"ligand": "acac", "count": 1, "binds": "by 2 of its 2 possible donor atoms", "distances_Å": {"Ti–O": [1.911, 2.011]}, "sum_of_those_bonds'_orders": 1.12, "ligand's_intrinsic_charge_e": -0.27}], "angles_degrees": {"Cl–Ti–Cl": [97, 116], "Cl–Ti–O": [88, 89, 121, 170], "O–Ti–O": [81]}, "centre's_charge_e": {"intrinsic": 1.32, "Bader": 2.2}, "dipole_moment_D": 7.59, "highest_filled_level_eV": -7.92, "orbital_gap_eV": 4.84, "zero_point_energy_kJ_per_mol": 308.4, "entropy_at_298_K_J_per_mol_K": 498, "strongest_harmonic_infrared_bands_[cm⁻¹,km/mol]": [[428, 128], [484, 326], [1326, 121], [1584, 535], [1653, 575]], "atoms_Å": "Ti 0.000 0.000 0.000; Cl 2.090 0.125 -0.679; Cl -1.137 1.884 0.019; Cl 0.415 -0.104 2.183; C -2.036 -3.721 -0.013; C -1.506 -2.492 -0.663; O -0.891 -1.685 0.130; C -1.665 -2.249 -2.010; C -1.152 -1.082 -2.595; C -1.319 -0.811 -4.052; O -0.531 -0.212 -1.928; H -2.548 -4.369 -0.720; H -2.720 -3.434 0.788; H -1.211 -4.263 0.454; H -2.190 -2.966 -2.622; H -0.333 -0.690 -4.504; H -1.862 -1.604 -4.560; H -1.845 0.137 -4.177"}}, {"species": "TiCl3", "name": "titanium trichloride", "formula": "Cl3Ti", "spin": "doublet", "⟨S²⟩_in_ωB97M-V": 0.753, "starts_relaxed": {"by the learned potential": 16, "by DFT, until clearly higher": 5}, "in_PBE0-D3(BJ)": {"bonds_to_the_centre": [{"ligand": "Cl", "count": 3, "distances_Å": {"Ti–Cl": 2.19}, "bond_order": 0.99, "relaxed_force_constant_N_per_m": 248, "ligand's_intrinsic_charge_e": -0.4}], "angles_degrees": {"Cl–Ti–Cl": [120]}, "centre's_charge_e": {"intrinsic": 1.18, "Bader": 1.81}, "centre's_intrinsic_spin_population": 1.08, "dipole_moment_D": 0.0, "highest_filled_level_eV": -7.67, "orbital_gap_eV": 4.49, "zero_point_energy_kJ_per_mol": 9.9, "entropy_at_298_K_J_per_mol_K": 333, "strongest_harmonic_infrared_bands_[cm⁻¹,km/mol]": [[503, 340]], "atoms_Å": "Ti 0.000 0.000 0.000; Cl 0.498 -2.129 0.122; Cl -1.982 0.623 -0.694; Cl 1.484 1.506 0.572"}}, {"species": "acac", "name": "the neutral radical of the acetylacetonato ligand", "formula": "C5H7O2", "smiles": "CC(=O)C=C(C)[O]", "spin": "doublet", "⟨S²⟩_in_ωB97M-V": 0.77}], "notes_on_the_results": {"doubts": ["ωB97M-V's reaction energy is 34 kJ/mol below CCSD(T)'s 390 (both electronic), so the main value is unsure."]}, "run_times": ["search over shapes, conformers and spins, with the learned potential OrbMol-v2, 3 runs (4 to 18 atoms): 17 to 89 s each on 4 vCPUs (AMD EPYC).", "PBE0-D3(BJ) relaxations and vibrations, in the DFT code (18 atoms): 629 s on 8 vCPUs (AMD EPYC).", "single points in four functionals, with PBE0's charges and bond orders, in the DFT code (18 atoms): 266 s on 8 vCPUs (Intel Xeon).", "PBE0-D3(BJ) relaxations and vibrations, in the DFT code, 2 runs (4 to 14 atoms): 62 to 280 s each on 4 vCPUs (AMD EPYC).", "single points in four functionals, with PBE0's charges and bond orders, in the DFT code, 2 runs (4 to 14 atoms): 59 to 60 s each on 4 vCPUs (AMD EPYC).", "CCSD(T) in a triple-zeta basis, and MP2 in a quadruple-zeta one, in the DFT code (18 atoms): 26 s on one H200.", "CCSD(T) in a triple-zeta basis, and MP2 in a quadruple-zeta one, in the DFT code (4 atoms): 104 s on 8 vCPUs (AMD EPYC).", "CCSD(T) in a triple-zeta basis, and MP2 in a quadruple-zeta one, in the DFT code (14 atoms): 330 s on 16 vCPUs (AMD EPYC).", "PBE0-D3(BJ) single points of the two unrelaxed fragments, in the DFT code (4 atoms): 15 s on 8 vCPUs (AMD EPYC)."]}